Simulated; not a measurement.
{"formula": "Ca6P2N", "space_group": "P2_1/c", "property": "band gap", "method": {"name": "HSE06, without phonons or spin–orbit coupling", "program": "dft", "known_error": "We have no test on such magnets, and in our tests on 44 magnetic insulators of 3d metals HSE06 missed the measured gap by 0.7 eV on average."}, "notes": ["The least direct gap is taken within one spin.", "HSE06's band edges were sought on its k-mesh, at points where the ground state's bands lie at or near their edges, and where its own levels pointed to a narrower gap. So a place that symmetry doesn't fix is usually taken from those bands, and is only rough.", "Coordinates of k are in the reciprocal axes of the conventional cell.", "The remaining notes are on the crystal's structure and ground state.", "r²SCAN+rVV10 can give a metal moments that are too large, or that the real one lacks, and can choose the wrong order."], "caution": "The crystal's structure or ground state is in some doubt; see the notes after the results.", "structure": {"cell": {"a": 6.514, "b": 7.55, "c": 11.119, "beta": 124.46}, "sites": [["Ca", "4e", 0.1212, 0.0381, 0.2436], ["Ca", "4e", 0.2134, 0.7101, 0.0574], ["Ca", "4e", 0.3671, 0.1586, 0.0601], ["P", "4e", 0.2921, 0.1081, 0.7451], ["N", "2a", 0, 0, 0]], "relaxed_in": "r²SCAN+rVV10", "starting_structure": "a calculated one from the Alexandria database"}, "values": {"band_gap_eV": 0.13, "gap_type": "indirect", "valence_top_at": "near k = (0.5, 0.07, 0)", "conduction_bottom_at": "zone-boundary point k = (0.5, 0.5, −0.5)", "least_direct_gap_eV": 0.25, "least_direct_gap_at": "near k = (0.5, 0.08, 0)"}, "ground_state": {"method": "r²SCAN+rVV10", "program": "dft", "energy_above_hull_meV_per_atom": 63, "band_gap_eV": 0.0, "magnetic_order": "ferromagnetic"}, "notes_on_the_results": {"notes": ["Both edges belong to the majority spin.", "The remaining notes are on the crystal's structure and ground state.", "The ground state's bands, in r²SCAN+rVV10, touch or overlap only slightly, and that functional can close a real gap."]}, "run_times": {"this_property": ["HSE06 single point with band energies, 5 runs (18 atoms, 36 k-points, spin-polarised): from 32 s (bands at 8 k-points) to 53 s (bands at 10 k-points) on 32 vCPUs (AMD EPYC), summing to 3.8 min."]}}